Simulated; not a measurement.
{"formula": "ZnMnF4", "space_group": "C2/c", "property": "magnetic ordering temperature, exchange couplings and magnons", "method": {"name": "r²SCAN+U (U = 1.7 eV on Mn) fit to collinear orders' energies, with a classical Monte Carlo", "program": "The DFT code and UppASD 6.0.2", "known_error": "On oxides and fluorides with a U it was mostly too low, and came within a quarter of the measured ordering temperature for 7 of 9 in our first test but only 1 of 11 in a second, where it gave 0.1 to 2 times the measured one, and it was far too high for a ferromagnetic iodide."}, "notes": ["These values belong to the calculated collinear order, which may well not be the real one, and another order would have others.", "The couplings are from the energies of collinear orders, with the relaxed crystal held. 20 runs were made, in cells of up to 24 atoms. The k-meshes have 30 to 60 points.", "The model leaves out anisotropy, which can hold a collinear order against a small gain.", "The Curie–Weiss temperature is much rougher than an ordering temperature, and can have the wrong sign where couplings compete.", "A coupling's neighbours are the number of such pairs that an atom of its first site has, on average.", "With the same couplings, quantum spins S would have mean-field and Curie–Weiss temperatures (S + 1)/S times as large as these classical ones.", "With a U the couplings and magnons may still be too strong. Classical spins order too low, which can hide that in the temperature.", "The remaining notes are on the crystal's structure and ground state.", "In our tests on five chlorides and bromides, the gap in r²SCAN with a U was up to 1.5 eV too narrow. We have tested no fluoride, whose gap may be several eV too narrow.", "r²SCAN+U can choose the wrong magnetic order, or give one to a crystal that really has none."], "caution": "Some of these results are doubtful; see the notes after them.", "structure": {"cell": {"a": 11.103, "b": 5.286, "c": 5.118, "beta": 112.08}, "sites": [["Zn", "4e", 0, 0.2046, 0.25], ["Mn", "4c", 0.25, 0.25, 0], ["F", "8f", 0.1116, 0.0738, 0.6484], ["F", "8f", 0.1366, 0.4216, 0.2167]], "relaxed_in": "r²SCAN+U (U = 1.7 eV on Mn)", "starting_structure": "a calculated one from the Alexandria database"}, "values": {"neel_temperature_K": null, "mean_field_temperature_K": null, "curie_weiss_temperature_K": -13, "model_keeps_the_order": false, "magnon_bandwidth_meV": null, "mean_spins_with_what_they_induce_μB": {"Mn": 5.0}, "chief_couplings": [{"pair": "Mn–Mn", "distance_Å": 3.68, "neighbours": 4, "spins": "opposed", "J_meV": -0.73}, {"pair": "Mn–Mn", "distance_Å": 5.12, "neighbours": 2, "spins": "parallel", "J_meV": 0.0}, {"pair": "Mn–Mn", "distance_Å": 5.17, "neighbours": 2, "spins": "opposed", "J_meV": 0.01}, {"pair": "Mn–Mn", "distance_Å": 5.29, "neighbours": 2, "spins": "parallel", "J_meV": -0.07}, {"pair": "Mn–Mn", "distance_Å": 6.15, "neighbours": 2, "spins": "parallel", "J_meV": -0.01}, {"pair": "Mn–Mn", "distance_Å": 6.15, "neighbours": 2, "spins": "parallel", "J_meV": 0.01}, {"pair": "Mn–Mn", "distance_Å": 6.53, "neighbours": 2, "spins": "parallel", "J_meV": -0.04}, {"pair": "Mn–Mn", "distance_Å": 6.53, "neighbours": 2, "spins": "parallel", "J_meV": -0.03}, {"pair": "Mn–Mn", "distance_Å": 6.93, "neighbours": 2, "spins": "opposed", "J_meV": -0.03}, {"pair": "Mn–Mn", "distance_Å": 7.36, "neighbours": 2, "spins": "parallel", "J_meV": 0.0}]}, "measured": ["Measured on Mn0.5Zn0.5F2 (alloy, rutile, P42/mnm): Curie-Weiss temperature -49.5 K (Curie-Weiss fit 76-295 K, magnetic susceptibility)."], "ground_state": {"method": "r²SCAN+U", "program": "dft", "energy_above_hull_meV_per_atom": 50, "magnetic_order": "antiferromagnetic"}, "notes_on_the_results": {"notes": ["They are fitted to E = −Σ J e·e over pairs of unit vectors, so a positive J favours parallel spins. There are 10 couplings, out to 7.4 Å, which take in those of longer bonds. The fit has no separate term for one bond within that reach, at 7.36 Å, so its coupling is either missing or taken in by others. The fit misses the energies by 0.00 meV per spin, where those energies span 3.1 meV per spin. One of the orders lies 0.10 meV per spin below the calculated order.", "All of one atom's couplings add up to: Mn +2.68 meV. In such a sum each counts as positive where it favours this order. In the model, parallel spins lie 3.0 meV per spin above this order, with the structure held.", "Cooled in UppASD, the model ends in another collinear order, 0.10 meV per spin below this order. That gain is 6.9% of the cooled state's energy. In that state the Mn–Mn pairs at 6.53 Å that are parallel in this order have a mean cosine of −1.00, and the Mn–Mn pairs at 6.93 Å that are opposed in this order have a mean cosine of +1.00.", "In a classical Monte Carlo (UppASD) the cooled state orders at 6.4 K, against 11 K in mean field. Since that state isn't the collinear order that was calculated, neither of its temperatures is given as a value.", "The remaining notes are on the crystal's structure and ground state.", "Another structure of this formula, one from Alexandria in space group P2_1/c, lies 47 meV per atom below the crystal."]}, "run_times": {"this_property": ["r²SCAN+U single point, 7 runs (spin-polarised): from 11 s (12 atoms, 60 k-points) to 33 s (24 atoms, 30 k-points) on 4 vCPUs (Intel Xeon), summing to 2.6 min.", "r²SCAN+U single point, 13 runs (24 atoms, spin-polarised): from 5 s (36 k-points) to 17 s (40 k-points) on 16 vCPUs, summing to 1.9 min.", "UppASD, classical Heisenberg Monte Carlo temperature scan with the model's ground state (2 spins and 22 couplings per cell, supercells of some thousands of spins): 25 s on 16 vCPUs (AMD EPYC).", "Together these used 48 vCPU-minutes."]}}